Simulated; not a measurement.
{"formula": "Rb4KPu3O12", "space_group": "I4/m", "property": "relaxed structure and formation energy", "method": {"name": "r²SCAN+U (U = 1 eV on Pu)", "program": "dft", "known_error": "On 18 oxides and halides of Np and Pu in our tests, each left out of the fit of its elements' energies, it missed measured formation enthalpies by 0.04 eV per atom on average, but, partly against estimated enthalpies, it put some halides 0.05 to 0.27 too low."}, "notes": ["A learned potential took the relaxation's first steps, and DFT finished it. No distortion of lower symmetry was looked for, except any that an order of spins or orbitals brings, so the crystal may be unstable against one.", "The values with spin–orbit coupling rest on a further run, with no atom moved and the spins started along c. All the others leave it out.", "The hull is built from a list of measured and predicted phases of these elements, in the same method. Most of those were relaxed by a learned potential and then loosely by DFT, which in a few left the potential's cell as it was.", "The energies of the metals with a U, and of O₂, F₂ and Cl₂, each have a shift that is fitted to measured formation enthalpies.", "The density takes Pu's mass number as 244.", "A label such as Pu1 counts that element's sites, in the structure's order.", "The formation energy is relative to bcc Rb, bcc K, Pu's fitted energy and O₂'s fitted energy.", "The moments on plutonium are the spins alone, without the orbital moment, which opposes the spin and is usually as large or larger. The real moments on plutonium, and their order, may be quite different, or they may vanish.", "Plutonium has no stable isotope, so this crystal is radioactive.", "The formation energy isn't corrected for spin–orbit coupling.", "In our tests on NpO₂ and PuO₂, the gap in r²SCAN+U was 0.9 to 1.4 eV too narrow (against the measured gaps in McCleskey et al., J. Appl. Phys. 113, 013515, 2013).", "With spin–orbit coupling a gap in r²SCAN+U is usually too narrow, so it needn't be nearer the real one than the gap without.", "r²SCAN+U can choose the wrong magnetic order, or give one to a crystal that really has none.", "With a U, an order of the f orbitals can distort a crystal far more than it really does."], "caution": "Some of these results are doubtful; see the notes after them.", "values": {"formation_energy_eV_per_atom": -2.448, "energy_above_hull_meV_per_atom": 0, "band_gap_eV": 1.2, "gap_is_direct": false, "least_direct_gap_eV": 1.31, "density_g_per_cm3": 6.46, "volume_Å3_per_atom": 16.78, "magnetic_order": "ferromagnetic", "kind_of_order_is_decided_in_this_method": false, "net_moment_μB_per_formula_unit": 5.0, "band_gap_with_spin_orbit_eV": 1.01, "dimensions_of_bonding": 3, "is_polar": false, "nearest_neighbours_Å": {"Pu–O": 1.82, "K–O": 2.53, "Rb–O": 3.08}, "neighbours": {"Rb": "12 O at 3.08 to 3.15 Å [RbO₁₂ cuboctahedron]", "K": "6 O (2 at 2.53 and 4 at 2.55 Å) [KO₆ octahedron]", "Pu1": "6 O (2 at 1.84 and 4 at 2.11 Å, the nearest two 180° apart) [PuO₆ octahedron, uneven bonds]", "Pu2": "6 O (2 at 1.82, 2 at 2.19 and 2 at 2.27 Å, the nearest two 180° apart) [PuO₆ octahedron, uneven bonds]", "O1 and O4": "2 Pu at 2.11 to 2.27 Å (179 to 180° apart) and 4 Rb at 3.08 to 3.11 Å", "O2 and O3": "1 Pu at 1.82 to 1.84 Å, 1 K at 2.53 to 2.55 Å and 4 Rb at 3.09 to 3.15 Å"}, "shortest_distances_of_other_pairs_Å": {"Rb–K": 3.79, "Rb–Pu": 3.79}, "lowest_mixture_of_other_formulas": [{"formula": "Rb2PuO4", "space_group": "I4/mmm", "share_of_atoms": 0.583, "formation_energy_eV_per_atom": -2.441, "structure_is_from": "the Materials Project"}, {"formula": "K2Pu2O7", "space_group": "P-1", "share_of_atoms": 0.275, "formation_energy_eV_per_atom": -2.598, "structure_is_by_analogy": true}, {"formula": "Rb2Pu2O7", "space_group": "P-1", "share_of_atoms": 0.092, "formation_energy_eV_per_atom": -2.572, "structure_is_by_analogy": true}, {"formula": "RbO2", "space_group": "I4/mmm", "share_of_atoms": 0.05, "formation_energy_eV_per_atom": -1.022, "structure_is_from": "the Materials Project"}], "energy_above_that_mixture_meV_per_atom": -22}, "structure": {"cell": {"a": 8.756, "c": 8.753}, "sites": [["Rb", "8f", 0.25, 0.25, 0.25], ["K", "2a", 0, 0, 0], ["Pu", "2b", 0, 0, 0.5], ["Pu", "4c", 0, 0.5, 0], ["O", "4d", 0, 0.5, 0.25], ["O", "4e", 0, 0, 0.2895], ["O", "8h", 0.005, 0.2917, 0], ["O", "8h", 0.2591, 0.5024, 0]], "relaxed_in": "r²SCAN+U (U = 1 eV on Pu)", "before_relaxation": {"source": "a calculated one from the Alexandria database", "space_group": "Im-3m", "cell": {"a": 8.832}, "sites": [["Rb", "8c", 0.25, 0.25, 0.25], ["K", "2a", 0, 0, 0], ["Pu", "6b", 0, 0.5, 0.5], ["O", "12d", 0.25, 0, 0.5], ["O", "12e", 0.2896, 0, 0]]}}, "notes_on_the_results": {"notes": ["The crystal's structure is within 0.1 Å of space group I4/mmm.", "The crystal's relaxation began in space group Im-3m with 20 atoms in the primitive cell, and didn't keep that symmetry.", "Through its 6 O, each Pu shares corners with 4 Pu (Pu–O–Pu 179 to 180°). That count leaves out Rb and K.", "No other structure of this formula was found to lie lower.", "The magnetic order is undecided, since the lowest states are too close to rank with confidence.", "The gap depends on the order: in r²SCAN+U and on the same k-points, another state, with a net moment of 3.0 μB per formula unit, has a gap that is 0.06 eV wider.", "Occupations of the f shells' natural orbitals, out of 1 for each spin, with U = 1 eV on Pu: Pu2, majority 0.99, 0.97, 0.63, 0.32, 0.29, 0.23, 0.17 and minority 0.51, 0.24, 0.22, 0.14 × 2, 0.07, 0.00; Pu1, majority 0.99, 0.62, 0.44 × 2, 0.26 × 2, 0.21 and minority 0.53, 0.28 × 2, 0.21 × 2, 0.17, 0.00. These 5f orbitals are found without spin–orbit coupling, which would mix them, so the real states are combinations of them.", "The electrons with a U may settle in several states, and this is the lowest that a search found in this cell. The orbitals with a U have less symmetry than the starting structure, and the atoms were free to follow.", "The band gap is indirect, from the zone-boundary point k = (0.5, 0.5, 0.5) to Γ. Both edges of the gap belong to the majority spin. The least direct gap within one spin lies at the zone-boundary point k = (0.5, 0, 0.5). Here k is in the reciprocal axes of the conventional cell."]}, "run_times": {"relaxation_and_ground_state": ["The learned potential PET-OMat, first guess at the structure, which DFT may not use (20 atoms): 8 s on 4 vCPUs (AMD EPYC).", "r²SCAN+U single point, 17 runs (20 atoms): from 19 s to 3.1 min (both of those: 3×3×3 k-mesh, spin-polarised) on 4 vCPUs, summing to 18 min.", "r²SCAN+U single point, 8 runs (spin-polarised): from 22 s (20 atoms, 3×3×3 k-mesh) to 85 s (80 atoms, 8 k-points, light settings) on 16 vCPUs, summing to 5.3 min.", "r²SCAN+U search for the lowest filling of the orbitals, 3 runs (20 atoms, 2×2×2 k-mesh, spin-polarised, light settings): 19 s to 12 min each on 4 vCPUs (Intel Xeon), summing to 19 min.", "r²SCAN+U relaxation, 8 runs (spin-polarised): from 40 s (20 atoms, 108 k-points, 2 steps) to 29 min (40 atoms, 96 k-points, 5 steps) on 16 vCPUs, summing to 48 min.", "r²SCAN+U single point with band energies, 3 runs (20 atoms, spin-polarised): from 31 s (3×3×3 k-mesh, bands at 14 k-points) to 35 s (192 k-points, bands at 44 k-points) on 16 vCPUs, summing to 99 s.", "r²SCAN+U+SOC single point with band energies, 2 runs (20 atoms, 3×3×3 k-mesh): 2.6 min (bands at 14 k-points) and 7.7 min (with a search for the band edges over many further k-points) on 16 vCPUs (Intel Xeon).", "Together these used 20 vCPU-hours."]}}